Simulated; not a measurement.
{"formula": "Zr2Mn4P3", "space_group": "P-62m", "property": "orbital make-up of the electronic states", "method": {"name": "r²SCAN, with Löwdin's projections of the states", "program": "our DFT code", "known_error": "In our tests on 61 crystals, our DFT code and VASP agreed within 0.05 eV on a centre and 1 point on a share nine times in ten, but another choice of orbitals often changes a share by 10 to 60% of itself, and typically moves a centre by 0.1 eV, or by 0.3 for an early metal's d and 0.7 for a metal's p."}, "notes": ["Our DFT code projects the states on free atoms' orbitals, made orthogonal by Löwdin's method, and our own script averages over energy, so counts and shares are approximate.", "A shell's centre is the mean energy of the middle 80% of its filled states, over all its element's atoms, and its marks are the means around their 10% and 90% points. Its count includes its share of the bonds, so a formally empty shell has one too.", "Energies are from the Fermi level, and states are counted down to −12 eV, or −17 for Zr 4d and P 3p. A shell may have gaps between its marks, so its centre is a mean and needn't be a level. Weight in a distant band can pull a mark far out, and the centre too.", "Densities of states are of both spins, and are converged to about 5%, except beside narrow peaks and in dips. Those at the Fermi level are averaged over about 0.1 eV, so beside a steep edge they take in its tail.", "The rest of the states lies in shells that aren't named, such as most elements' outer s, or in no orbital, as between the atoms. Most metals' empty p shells aren't projected on, so their neighbours' counts and shares take in part of that weight.", "The remaining notes are on the crystal's structure and ground state.", "A non-collinear magnetic order, of which none was calculated, may be lower.", "r²SCAN can give a metal moments that are too large, or that the real one lacks, and can choose the wrong order."], "caution": "The crystal's structure or ground state is in some doubt; see the notes after the results.", "values": {"filled_shells": {"Zr 4d": {"electrons_per_atom": 3.3, "centre_eV": -2.93, "lower_mark_eV": -7.8, "upper_mark_eV": -0.5}, "Mn 3d": {"electrons_per_atom": 5.9, "centre_eV": -2.25, "lower_mark_eV": -4.9, "upper_mark_eV": -0.7}, "P 3p": {"electrons_per_atom": 3.8, "centre_eV": -4.94, "lower_mark_eV": -6.6, "upper_mark_eV": -2.5}}, "states_at_the_fermi_level_per_eV_per_atom": 0.44, "mean_states_per_eV_per_atom_in_ranges_from_the_fermi_level": {"−1.5 to 0 eV": 0.79, "−0.3 to 0 eV": 0.52, "0 to 0.3 eV": 0.37, "0 to 1.5 eV": 0.53}, "shares_at_the_fermi_level_percent": {"Mn 3d": 57, "Zr 4d": 28, "P 3p": 8, "the rest": 7}, "states_at_the_fermi_level_per_eV_per_atom_of_its_element": {"Zr 4d": 0.54, "Mn 3d": 0.56, "P 3p": 0.1}}, "structure": {"cell": {"a": 12.711, "c": 3.582}, "sites": [["Zr", "2c", "1/3", "2/3", 0], ["Zr", "3f", 0.46, 0, 0], ["Zr", "3g", 0.8292, 0, 0.5], ["Mn", "1a", 0, 0, 0], ["Mn", "3g", 0.285, 0, 0.5], ["Mn", "6j", 0.1699, 0.3711, 0], ["Mn", "6k", 0.1267, 0.6625, 0.5], ["P", "3f", 0.1721, 0, 0], ["P", "3f", 0.6676, 0, 0], ["P", "6k", 0.1694, 0.4943, 0.5]], "relaxed_in": "r²SCAN", "starting_structure": "a calculated one from the Materials Project"}, "ground_state": {"method": "r²SCAN", "program": "our DFT code", "energy_above_hull_meV_per_atom": 26, "magnetic_order": "antiferromagnetic"}, "notes_on_the_results": {"notes": ["Within 1.5 eV of the Fermi level the density of states, per eV and atom and averaged over about 0.1 eV, is highest (1.24) at the lower end of that range. Within 1.5 eV of the Fermi level it is lowest (0.37) at +0.20 eV.", "The remaining notes are on the crystal's structure and ground state.", "In its magnetic order, a distortion shifts atoms by up to 0.02 Å, which is averaged out in the structure that is given."]}, "run_times": {"this_property": ["Our DFT code, r²SCAN single point with density of states (72 atoms, 90 k-points, 324-point k-mesh for the density of states, spin-polarised): 38 min on 16 vCPUs (AMD EPYC)."]}}